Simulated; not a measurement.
{"formula": "ScRuRhSi", "space_group": "F-43m", "property": "band gap", "method": {"name": "HSE06, without phonons or spin–orbit coupling", "program": "dft", "known_error": "In our tests HSE06 closed several narrow gaps, of up to 0.3 eV, and an optical one of 0.75 eV. A zero can also be false where the real crystal has a lower symmetry."}, "values": {"band_gap_eV": 0.0}, "structure": {"cell": {"a": 6.08}, "sites": [["Sc", "4a", 0, 0, 0], ["Ru", "4c", 0.25, 0.25, 0.25], ["Rh", "4d", 0.75, 0.75, 0.75], ["Si", "4b", 0.5, 0.5, 0.5]], "relaxed_in": "r²SCAN", "starting_structure": "a calculated one from the Open Quantum Materials Database"}, "ground_state": {"method": "r²SCAN", "program": "dft", "energy_above_hull_meV_per_atom": 0, "band_gap_eV": 0.0, "magnetic_order": "none"}, "notes_on_the_results": {"notes": ["The valence and conduction bands overlap, by at least 0.24 eV."]}, "run_times": {"this_property": ["HSE06 single point with band energies (4 atoms, 7×7×7 k-mesh, bands at 4 k-points): 14 s on 16 vCPUs (AMD EPYC)."]}}